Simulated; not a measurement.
{"formula": "ScCoAl", "space_group": "P-62m", "property": "Bader charges", "method": {"name": "r²SCAN, with Bader's analysis of the density", "program": "our DFT code", "known_error": "In our tests on over 100 crystals, our DFT code's and VASP's mean charges of an element differed by 0.01 e in the median, and by about 0.3 e at most, in perchlorates, where our DFT code's match a calculation with all the electrons."}, "notes": ["Sites are numbered by element in the order of the structure's list, and are given only where an element's atoms differ by 0.05 e or more.", "A Bader charge is not an oxidation state: in a salt it's usually smaller, and in an alloy it also counts how the atoms share the space.", "Our own script averages the atoms' charges, and gives any maximum of the density on a bond between two like atoms of a non-metal or metalloid to those atoms.", "Electrons between the atoms, as in an electride, count as an atom's unless the density has a maximum there.", "The remaining notes are on the crystal's structure and ground state.", "r²SCAN puts the magnetic metals Cr, Fe and Co too low in energy beside many of their compounds, so one that has been made can seem unstable, most of all where that element is among its competing phases.", "r²SCAN can give a metal moments that are too large, or that the real one lacks, and can choose the wrong order."], "caution": "The crystal's structure or ground state is in some doubt; see the notes after the results.", "values": {"mean_charges_e": {"Sc": 1.48, "Co": -2.45, "Al": 0.96}, "charges_of_unlike_sites_e": {"Co1": -3.2, "Co2": -2.07}, "mean_basin_volumes_Å3": {"Sc": 11.0, "Co": 24.4, "Al": 11.5}}, "structure": {"cell": {"a": 6.806, "c": 3.504}, "sites": [["Sc", "3f", 0.409, 0, 0], ["Co", "1a", 0, 0, 0], ["Co", "2d", "1/3", "2/3", 0.5], ["Al", "3g", 0.7526, 0, 0.5]], "relaxed_in": "r²SCAN", "starting_structure": "a calculated one from the Open Quantum Materials Database"}, "ground_state": {"method": "r²SCAN", "program": "our DFT code", "energy_above_hull_meV_per_atom": 70, "magnetic_order": "antiferromagnetic"}, "notes_on_the_results": {"notes": ["The remaining notes are on the crystal's structure and ground state.", "Another structure of this formula, one from the Materials Project in space group Amm2, lies 32 meV per atom below the crystal."]}, "run_times": {"this_property": ["Our DFT code, r²SCAN single point with Bader charges (9 atoms, 896 k-points, spin-polarised): 59 s on 16 vCPUs (Intel Xeon)."]}}